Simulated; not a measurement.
{"formula": "Al3BC3", "space_group": "P6_3/mmc", "property": "band gap under pressure", "method": {"name": "r²SCAN, from cells of slightly less and more volume with the shape and atoms relaxed, at 0 K", "program": "dft", "known_error": "In our tests of r²SCAN on nine mostly stiff crystals without moments, the gap's dE/d ln V was on average 1.0 eV from the measured one and its dE/dP 7 meV per GPa, though a soft crystal's error per GPa can be many times that."}, "notes": ["The remaining notes are on the crystal's structure and ground state.", "The gap in r²SCAN is typically 20 to 30% too narrow, by our tests."], "caution": "Some of these results are doubtful; see the notes after them.", "structure": {"cell": {"a": 3.411, "c": 15.781}, "sites": [["Al", "2b", 0, 0, 0.25], ["Al", "4f", "1/3", "2/3", 0.1222], ["B", "2a", 0, 0, 0], ["C", "2c", "1/3", "2/3", 0.25], ["C", "4e", 0, 0, 0.091]], "relaxed_in": "r²SCAN", "starting_structure": "a calculated one from the Materials Project"}, "values": {"gap_slope_with_pressure_meV_per_GPa": 3.2, "gap_slope_with_log_volume_eV": -0.51, "least_direct_gap_slope_with_log_volume_eV": -0.17, "hydrostatic_bulk_modulus_GPa": 159}, "measured": ["Measured on Al3BC3 (phase not stated): bulk modulus 123 GPa (ceramic)."], "ground_state": {"method": "r²SCAN", "program": "dft", "energy_above_hull_meV_per_atom": 6, "band_gap_eV": 2.14, "magnetic_order": "none"}, "notes_on_the_results": {"notes": ["With 2% less and more volume (steps of 0.02 in ln V), and the shape and atoms relaxed, the pressure changes by +3.31 and −3.06 GPa, which is a bulk modulus of 159 GPa. Each 1% of volume changes a by 0.33% and c by 0.34%.", "The r²SCAN gap changes by +9 meV when squeezed and by −11 meV when stretched, so dE/d ln V is −0.51 eV and dE/dP is 3.2 meV per GPa.", "The least direct gap changes by +2 meV when squeezed and by −4 meV when stretched, so its dE/d ln V is −0.17 eV and its dE/dP is 1.1 meV per GPa.", "A slope of under 1 eV in the volume is within the method's error, so even its sign is unsure.", "The remaining notes are on the crystal's structure and ground state.", "The crystal lies 6 meV per atom above another structure of this formula, one from the Materials Project in space group P6_3cm."]}, "run_times": {"this_property": ["r²SCAN relaxation in a fixed cell (14 atoms, 363 k-points, 1 step): 8 s on 4 vCPUs (Intel Xeon 6975P-C).", "r²SCAN relaxation in a fixed cell, 2 runs (14 atoms, 363 k-points, 4 steps): 6 to 10 s each on 16 vCPUs (AMD EPYC).", "r²SCAN relaxation in a fixed cell, 2 runs (14 atoms, 363 k-points, 2 steps): 5 to 8 s each on 16 vCPUs (AMD EPYC).", "r²SCAN single point with band energies, 3 runs (14 atoms, 98 k-points, bands at 31 k-points): 8 to 10 s each on 4 vCPUs (AMD EPYC), summing to 27 s.", "Together these used 10 vCPU-minutes."]}}